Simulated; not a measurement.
{"formula": "Ta3Ru4Zn", "space_group": "Pmmm", "property": "optical response and colour of a metal", "method": {"name": "r²SCAN", "program": "dft", "known_error": "In our tests on 21 metals, its reflectance near 633 nm missed the measured one by 4 percentage points in the median, but by 19 to 28 in copper, TiN and AuAl₂, and in an earlier test by 38 in VN."}, "notes": ["The spectrum is that of independent particles, without local fields or spin–orbit coupling. The free electrons' damping isn't calculated, but taken as 0.1 eV. The transitions between bands are smeared by 0.1 eV, and their lifetimes, which would smooth peaks and dips, are left out.", "A reflectance is a flat surface's at normal incidence, and the colour is that of its mirror reflection in daylight. They and ε are means over polarisations. The film is free-standing and has that mean ε, and the sunlight is AM1.5G. The sphere is far smaller than the wavelength, and a value for a range is a mean over photon energy.", "These are the figures of the magnetic order that is given, and can change much with that order. The plasma energy and colour can be far off if the moments are false.", "The lowest plasmon is taken as the first energy at which ε₁ rises through zero with an ε₂ under 2, or under 5 if that zero is sharp. The strongest peak of energy loss can lie far higher. Over 8 eV ε₁ often grazes zero, so the plasmon can be many eV wide, and another zero could have counted. Its energy hasn't been tested against measurement."], "caution": "The crystal's structure or ground state is in some doubt; see the notes after the results.", "structure": {"cell": {"a": 3.178, "b": 4.364, "c": 8.725}, "sites": [["Ta", "1a", 0, 0, 0], ["Ta", "2r", 0, 0.5, 0.2614], ["Ru", "1f", 0.5, 0.5, 0], ["Ru", "1h", 0.5, 0.5, 0.5], ["Ru", "2s", 0.5, 0, 0.2475], ["Zn", "1c", 0, 0, 0.5]], "relaxed_in": "r²SCAN", "starting_structure": "a calculated one from the Alexandria database"}, "values": {"unscreened_plasma_energy_of_free_electrons_eV": 3.44, "least_unscreened_plasma_energy_over_polarisations_eV": 2.3, "polarisation_of_plasmon_and_onset": "along a", "lowest_plasmon_eV": 16.96, "interband_onset_eV": null, "reflectance_percent": {"450 nm": 57, "550 nm": 53, "633 nm": 54, "650 nm": 54}, "permittivity_at_633_nm": {"ε1": 16, "ε2": 28}, "interband_ε2": {"0.5 eV": 42, "0.75 eV": 28, "1 eV": 24, "1.25 eV": 22, "1.5 eV": 22, "2 eV": 27, "3 eV": 27, "5 eV": 14}, "colour_CIELAB": {"L*": 78, "a*": 2, "b*": -3, "C*": 3}, "sunlight_absorbed_by_an_opaque_piece_percent": 45, "daylight_through_a_10_nm_film_percent": 16, "width_of_hyperbolic_range_eV": 0.0, "absorption_of_a_small_sphere_in_water_um2_per_um3": {"400 to 700 nm": 7.1, "700 to 1350 nm": 3.8}, "mean_interband_ε2_from_800_to_2500_nm": 26}, "ground_state": {"method": "r²SCAN", "program": "dft", "energy_above_hull_meV_per_atom": 34, "magnetic_order": "ferromagnetic", "kind_of_order_is_decided_in_this_method": false}, "notes_on_the_results": {"notes": ["The free electrons' plasma energy is 3.44 eV (4.3 along a, 3.4 along b and 2.3 along c). The plasmon is given for light polarised along a, where the crystal conducts best. That polarisation's ε₁ first rises through zero at 1.13 eV, but with an ε₂ of 19 that is too damped to count as a plasmon. The lowest zero that is sharp, or has little loss, is the plasmon at 16.96 eV.", "Up to 8 eV, the mean ε₂ of the transitions between bands has a local peak of 31 at 2.8 eV. For light polarised along a, the ε₂ of the transitions between bands is already over 1 at 0.3 eV, the lowest energy that is looked at, so no onset is given. A clear window, in which it stays under 1 just above the plasmon, is looked for only where the plasmon lies under 5 eV.", "At 633 nm, depending on the polarisation, it reflects 50% along a, 54% along b and 57% along c, a contrast of 8 points by the unrounded values.", "The absorption of a small sphere of it in water has no strong, clear peak between 0.5 and 5 eV, but rises to 37 μm² per μm³ by 5 eV. The sphere's plasmon needs ε₁ near −3.5 and a small ε₂.", "From 0.41 eV to 1.13 eV, ε₁ is negative for one polarisation and positive for another, and that is the widest of several such stretches. But to count as hyperbolic it has to be larger in size than ε₂ in both, and no such range is 0.05 eV wide. Within that stretch it comes nearest at 0.72 eV, where ε is −33 + 38i along a, 11 + 32i along b and 23 + 25i along c.", "The remaining notes are on the crystal's structure and ground state.", "The crystal lies 34 meV per atom above another structure of this formula, one built by analogy with a form of Ru₄ZnSi₃, in space group P4/mmm.", "The magnetic order is undecided, since the lowest states are too close to rank with confidence. DFT often gives a metal weak moments that the real one lacks, so this one's may not be real.", "The moments vanish in a run with spin–orbit coupling, so the magnetic order that is given may exist only without it."]}, "run_times": {"this_property": ["r²SCAN single point with independent-particle optics (8 atoms, 704 k-points, 352-point k-mesh for the optics, 133 bands, k·p interpolation between the k-points, spin-polarised): 64 s on 16 vCPUs (AMD EPYC)."]}}